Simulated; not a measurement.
{"step": "SiI3N(CH3)2* → N(CH3)2* + SiI3*", "face": "ZrSi₂(021)", "about": "Part of a network of reactions for the thermal atomic layer deposition of ZrSi2 on itself. The slab was cut from the crystal at rev-vdW-DF2's lattice (a = 3.698, b = 14.789, c = 3.674 Å), and is 8.9 Å thick, with its lowest 56% of atoms held and Si outermost. In rev-vdW-DF2 it had the lowest surface energy, by only 2.8%, of 36 endings of 9 low-index faces that aren't polar, each in its smallest cell, at chemical potentials midway between those of the film's equilibria with its two neighbouring solids. In rev-vdW-DF2's tests of this slab with Cl, CO and an adatom, a finer k-mesh than the energies' moved an energy of adsorption by up to 0.02 eV (1.3%), a wider cell (where the site was the same) by 0.03 eV (2.3%), and more held layers by 0.10 eV (7.1%), where the percentages are of those energies' mean size. By rev-vdW-DF2's static energies this ending would take up more Si even at the film's Si-poor limit, so a lone fragment here binds to a face that would probably be partly covered.", "method": "Plane-wave PAW DFT in our DFT code. rev-vdW-DF2 made the structures and vibrations, from starts that learned potentials proposed, and r²SCAN+rVV10, optB88-vdW and RPBE are single points on those structures. optB88-vdW is close kin to rev-vdW-DF2, so their agreement shows little, and RPBE has no dispersion, so it binds large fragments too weakly. A star marks what is adsorbed. Each fragment is alone in its cell on a clean face, where a film that grows is crowded and rough. Energies are electronic, with no zero-point energy unless they say so. The slab is Zr18Si36, with its lowest 30 atoms held, in a cell of 0.92 nm² by 27.5 Å, with a dipole correction. Its k-mesh is 2×2 shifted for structures and 3×3 for energies, which are extrapolated from a Gaussian smearing of 0.2 eV. Each energy had a search for lower electronic states. rev-vdW-DF2's also tested for a magnet, and the other methods have spin only where it found one. Wavenumbers are with the slab held still, so by the reduced mass the stretch of a bond to one of its atoms is too low, by up to about half where that atom is much the lighter. Reactants and products are each at their lowest found, and apart, from runs that aren't among those timed here. For a metal complex that any cycle doses, a whole silane, H2, O2, O3 and N2O, that is only among the forms in which it lands from the gas. Free molecules and solids were relaxed in rev-vdW-DF2 too, in cells and meshes of their own, and each method has one cutoff for them and the slab. Atoms count as bonded within 1.22 times the sum of their covalent radii plus 0.1 Å, and hollows of different stacking aren't told apart.", "search": "The learned potential PET-MAD began 36 scans and 80 guesses with the bonds half made, and refined the lowest. Another learned potential climbed from 32 copies of the lowest tops. DFT tried 2 of the lowest paths, and a lower one may exist. Moves between sites and conformers are taken to be faster than the step. One calculator jumped between all these structures, which is the likely cause of any warning on its trajectory's energy.", "known_errors": ["Against 15 barriers of small molecules on Ru, Rh, Ir and NiAl, derived from measurements (three are those of functionals that match molecular beams, one of them RPBE), the mean absolute error was 0.41 eV (46% of the mean size) in rev-vdW-DF2, 0.50 (55%) in r²SCAN+rVV10, 0.35 (39%) in optB88-vdW and 0.16 (18%) in RPBE. On average rev-vdW-DF2 put the 7 from the gas 0.56 eV (77%) too low, the 5 splittings on the surface 0.29 eV (31%) too low and the 3 recombinations 0.28 eV (22%) too high. In rev-vdW-DF2, 29 differences between them of over 0.2 eV (0.87 on average) were 58% off, and 86% had the right sign. So rev-vdW-DF2 missed our pass mark (0.2 eV and 25%, with differences under 50% off and 85% right in sign). RPBE met it. Trends between faces are barely tested. No measured case had a halogen, a precursor or a large ligand, or was on Mo or a silicide.", "A random 162 steps were searched again on PET-MAD alone, about three times as hard and from another seed. In rev-vdW-DF2 its top was over 0.1 eV lower (about 14% of a typical barrier) in 24, and that much higher in 11. Only 10 of the lower ones were converged saddles that lead to the products, and those were at most 0.5 eV lower.", "As a test of the program alone, VASP made r²SCAN+rVV10 single points on the same structures for 1099 steps of smaller fragments without spin. Its barriers differed from our DFT code's by a mean 0.004 eV (0.6% of their mean size), and by at most 0.03."], "outcome": "On the lowest proposed path DFT couldn't converge this step's saddle, so the barrier is only an estimate, which may be too high or too low. The top is no stationary point: DFT relaxed it with its reacting coordinates held where PET-MAD's path was highest, and with springs on any other bond within the adsorbate that was about to part. ", "reaction_energy_eV": {"rev-vdW-DF2": -1.38, "r²SCAN+rVV10": -1.5, "optB88-vdW": -1.3, "RPBE": -1.05, "range": "0.45 eV, 34% of their mean size (0.20 eV without RPBE)", "signs": "agree"}, "in_rev-vdW-DF2": {"apart": {"SiI3N(CH3)2*": "I to 1 Zr (×2)", "N(CH3)2*": "N to 1 Si and 1 Zr", "SiI3*": "Si to 1 Si; I to 1 Zr (×2)"}, "at_the_top": {"bonds_to_the_slab_Å": {"I13–Zr(s)": [3.05], "I13–Si(s)": [3.05]}, "own_bonds_Å": {"C1–N5": 1.47, "N5–C6": 1.47, "N5–Si10": 1.8, "Si10–I11": 2.5, "Si10–I12": 2.49, "Si10–I13": 2.62}, "bader_charge_e": -0.16, "bader_charges_e": {"C1": 0.3, "N5": -1.39, "C6": 0.31, "Si10": 1.64, "I11": -0.42, "I12": -0.41, "I13": -0.29}, "work_function_eV": {"clean": 4.95, "with_it": 4.54}, "d_band_centre_of_the_bonded_atoms_when_clean_eV": 1.31, "largest_move_of_a_slab_atom_Å": 0.16, "structure_Å": "C1 0.00 0.00 3.05; H2 0.10 0.33 4.10; H3 0.14 0.87 2.39; H4 0.80 -0.73 2.82; N5 -1.33 -0.58 2.79; C6 -2.40 0.39 3.04; H7 -2.22 1.28 2.41; H8 -2.41 0.72 4.10; H9 -3.37 -0.03 2.78; Si10 -1.48 -2.27 3.42; I11 -0.78 -2.35 5.82; I12 -3.87 -2.94 3.25; I13 0.05 -3.77 1.92; Zr(s) -0.78 -3.33 -0.98; Si(s) 1.52 -4.90 -0.50"}}, "notes": ["SiI3N(CH3)2* is taken as it lands from the gas, with no full bond from its Si to the slab. A form with one may be much lower, and may be the one in which it lands on another face.", "In RPBE the reactant lies above the free molecule at this structure, so that method's rates here mean little.", "In RPBE the top lies below the reactants or the products, so the barrier is only the rise to the higher of those."], "run_times": ["a search for a fragment's poses with the learned potential PET-MAD (67 atoms): 818 s on 16 vCPUs (Intel Xeon).", "a search for a step's saddles with the learned potential PET-MAD (67 atoms): 2,048 s on 16 vCPUs (Intel Xeon).", "rev-vdW-DF2 search for a saddle and its ends in our DFT code, with the learned potential PET-MAD choosing the steps (67 atoms): 1,639 s on 16 vCPUs (Intel Xeon).", "rev-vdW-DF2 relaxation of a slab in our DFT code (54 atoms): 18 s on 16 vCPUs (AMD EPYC).", "rev-vdW-DF2 single point on a slab in our DFT code, with a search for lower electronic states, 3 runs (54 to 67 atoms): 10 to 330 s each on 16 vCPUs (AMD EPYC, Intel Xeon).", "r²SCAN+rVV10 single point on a slab in our DFT code, with a search for lower electronic states, 2 runs (54 to 67 atoms): 63 to 227 s each on 16 vCPUs (AMD EPYC, Intel Xeon).", "optB88-vdW single point on a slab in our DFT code, with a search for lower electronic states, 2 runs (54 to 67 atoms): 39 to 75 s each on 16 vCPUs (AMD EPYC, Intel Xeon).", "RPBE single point on a slab in our DFT code, with a search for lower electronic states, 2 runs (54 to 67 atoms): 30 to 42 s each on 16 vCPUs (AMD EPYC, Intel Xeon).", "searches for saddles and their ends with a learned potential, and not DFT (67 atoms): 9 s on one shared H100.", "rev-vdW-DF2 force constants of an adsorbate by finite differences in our DFT code, 3 runs (67 atoms): 184 to 586 s each on 16 vCPUs (AMD EPYC, Intel Xeon)."]}